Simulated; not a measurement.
{"formula": "Y3Mg2", "space_group": "R-3c", "property": "magnetic ground state among collinear orders", "method": {"name": "r²SCAN", "program": "dft", "known_error": "On metals with no moment on V to Ni or in an f shell in our tests, it told rightly whether a magnet has a net moment or is an antiferromagnet in 4 of 7, gave moments to 7 of 18 that have no magnetic order, and made weak magnets' moments several times too large. Its competing phases and elements may have used any of our builds. Put on one zero, their energies agreed within 0.13 meV per atom in nine of ten, but about one magnetic run in fifty ended in another state."}, "notes": ["The moments are spins alone, and a site's is that within a sphere whose radius is about 0.4 of its atom's shortest bond."], "caution": "Some of these results are doubtful; see the notes after them.", "structure": {"cell": {"a": 9.461, "c": 11.329}, "sites": [["Y", "18e", 0.3267, 0, 0.25], ["Mg", "12c", 0, 0, 0.1244]], "relaxed_in": "r²SCAN", "starting_structure": "a calculated one from the Open Quantum Materials Database"}, "values": {"magnetic_order": "ferromagnetic", "kind_of_order_is_decided_in_this_method": true, "net_moment_μB_per_formula_unit": 1.2, "magnetisation_T": 0.095, "site_moments_μB": {"Y": 0.15}, "spin_polarisation_at_fermi_level_percent": -4, "list_of_orders": [{"order": "parallel spins", "energy_meV_per_magnetic_atom": 0}, {"order": "no moments", "energy_meV_per_magnetic_atom": 3.1}]}, "ground_state": {"method": "r²SCAN", "program": "dft", "energy_above_hull_meV_per_atom": 97}, "notes_on_the_results": {"notes": ["By their coarse meshes of k-points, the list's energies can be several meV off.", "The polarisation is averaged over about 0.1 eV, and is negative since it favours the minority spin.", "Another structure of this formula, one from Alexandria in space group P4/mmm, lies 89 meV per atom below the crystal.", "DFT often gives a metal weak moments that the real one lacks, so this one's may not be real.", "This is the lowest state found from seven collinear starts. The list's distances and energies, per Y, are from rougher runs with fewer k-points, on the structure relaxed from parallel spins. With the full k-points, and relaxed only where that promised a gain, the best other state lies 6.3 meV per Y higher."]}}